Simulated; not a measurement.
{"formula": "ZnGa2O4", "space_group": "Imma", "property": "effective masses", "method": {"name": "r²SCAN without spin–orbit coupling or phonons, as the bare bands' conductivity masses, averaged over each edge's carriers at 300 K", "program": "The DFT code and BoltzTraP2 26.3.1", "known_error": "In our tests against HSE06 with spin–orbit coupling, r²SCAN's mean masses were 8% off for the electrons of 12 semiconductors and 13% off for the holes of nine, which were mostly too light."}, "notes": ["A carrier's mass is the harmonic mean over directions.", "The distance to the next band is the least at one k-point, among the states within 0.1 eV of the edge.", "Values are capped at 50 mₑ. A heavier mass is only rough, and the interpolation's noise can make it far too light.", "The remaining notes are on the crystal's structure and ground state.", "The gap of an oxide of Zn, Cd, In or tetravalent Sn in r²SCAN is often half the real one."], "structure": {"cell": {"a": 5.811, "b": 5.934, "c": 8.328}, "sites": [["Zn", "4c", 0.25, 0.25, 0.25], ["Ga", "4a", 0, 0, 0], ["Ga", "4e", 0, 0.25, 0.6347], ["O", "8h", 0, 0.005, 0.2354], ["O", "8i", 0.2352, 0.25, 0.9979]], "relaxed_in": "r²SCAN", "starting_structure": "a guess, made by putting other elements into another crystal's structure, and relaxing or resizing it with learned potentials"}, "values": {"electron_mass_mₑ": 0.26, "electron_masses_by_direction_mₑ": {"along a": 0.25, "along c": 0.26, "along b": 0.27}, "electron_density_of_states_mass_mₑ": 0.26, "effective_density_of_conduction_states_at_300_K_per_cm3": 3.2e+18, "conduction_bottom_at": "Γ", "distance_to_the_next_conduction_band_eV": 2.76, "hole_mass_mₑ": 2.3, "hole_masses_by_direction_mₑ": {"along a": 0.84, "along b": 12, "along c": "over 50"}, "hole_density_of_states_mass_mₑ": 7.2, "effective_density_of_valence_states_at_300_K_per_cm3": 4.9e+20, "valence_top_at": "Γ", "distance_to_the_next_valence_band_eV": 0.13}, "ground_state": {"method": "r²SCAN", "program": "dft", "energy_above_hull_meV_per_atom": 57, "magnetic_order": "none"}, "notes_on_the_results": {"notes": ["Holes, whose edge lies at Γ: 0.84 mₑ along a, 11.5 along b and 260 along c, with a harmonic mean of 2.34. Their density-of-states mass, with all bands and valleys, is 7.22 mₑ. At the edge's own wavevector, the next band lies 0.20 eV lower. Among the states within 0.1 eV of the edge, that vertical distance falls to about 0.13 eV.", "The remaining notes are on the crystal's structure and ground state.", "The crystal lies 57 meV per atom above another structure of this formula, one from the Materials Project in space group Fd-3m."]}, "run_times": {"this_property": ["r²SCAN single point with band energies, 2 runs (14 atoms, 4×4×4 k-mesh): 9 s (bands at 64 k-points) and 9 s (bands at 91 k-points) on 4 vCPUs (AMD EPYC).", "r²SCAN single point with band energies, 4 runs (14 atoms, 4×4×4 k-mesh): from 6 s (bands at 258 k-points) to 12 s (bands at 320 k-points) on 16 vCPUs (AMD EPYC), summing to 33 s.", "BoltzTraP2, band interpolation and Boltzmann transport (14 atoms, 5 bands, 662 irreducible k-points): 29 s on 4 vCPUs (AMD EPYC).", "Together these used 12 vCPU-minutes."]}}